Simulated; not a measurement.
{"formula": "Ba2YCr3O7", "space_group": "Pmmm", "property": "orbital make-up of the electronic states", "method": {"name": "r²SCAN+U (U = 1 eV on Cr), with Löwdin's projections of the states", "program": "our DFT code", "known_error": "In our tests on eleven compounds of Cr to Ni, VASP's U, which acts on other orbitals than our DFT code's, gave the d states 1 to 9 points more of the valence edge, in one made the lowest empty state another band's, and moved the d states' centre up by up to 0.4 eV and the anion's p down by up to 0.6 in the five where those were compared, while another choice of orbitals often changes a share by 10 to 60% of itself."}, "notes": ["Our DFT code projects the states on free atoms' orbitals, made orthogonal by Löwdin's method, and our own script averages over energy, so counts and shares are approximate.", "A shell's centre is the mean energy of the middle 80% of its filled states, over all its element's atoms, and its marks are the means around their 10% and 90% points. Its count includes its share of the bonds, so a formally empty shell has one too.", "What a shell has below the lowest energy that is counted, as in the 2s bands of N, O and F, is left out, so its count can be short.", "Energies are from the valence-band top, and states are counted down to −12 eV, or −17 for Ba 5p. A shell may have gaps between its marks, so its centre is a mean and needn't be a level. Weight in a distant band can pull a mark far out, and the centre too.", "The U lowers the filled states of the shell that it acts on and raises the empty ones, so these figures depend on its size.", "The shares of the highest filled and the lowest empty state are means over any states that are degenerate with them. Those within 0.3 eV can differ, since a flatter band nearby can outweigh that state.", "The rest of the states lies in shells that aren't named, such as most elements' outer s, or in no orbital, as between the atoms. Most metals' empty p shells aren't projected on, so their neighbours' counts and shares take in part of that weight.", "The empty d shell of Ba is projected on for the shares, and not for the counts.", "The d shells of Ba and Y are wide enough to take in part of the neighbours' states, so their weight in the filled states can be too high.", "These states are calculated without spin–orbit coupling, which would split Ba 5p.", "The remaining notes are on the crystal's structure and ground state.", "In our tests on oxides, the gap in r²SCAN with a U missed measured ones by 0.5 eV on average, and was about as often too wide as too narrow.", "r²SCAN+U can choose the wrong magnetic order, or give one to a crystal that really has none."], "caution": "The crystal's structure or ground state is in some doubt; see the notes after the results.", "values": {"filled_shells": {"Ba 5p": {"electrons_per_atom": 5.9, "centre_eV": -12.24, "lower_mark_eV": -12.6, "upper_mark_eV": -10.7}, "Y 4d": {"electrons_per_atom": 1.2, "centre_eV": -4.45, "lower_mark_eV": -6.1, "upper_mark_eV": -1.2}, "Cr 3d": {"electrons_per_atom": 4.3, "centre_eV": -2.55, "lower_mark_eV": -5.4, "upper_mark_eV": -0.7}, "O 2p": {"electrons_per_atom": 5.1, "centre_eV": -3.93, "lower_mark_eV": -5.7, "upper_mark_eV": -1.8}}, "shares_within_0.3_eV_of_the_valence_band_top_percent": {"Cr 3d": 52, "O 2p": 30, "Y 4d": 5, "Ba 5d": 1, "the rest": 12}, "shares_within_0.3_eV_of_the_conduction_band_bottom_percent": {"Ba 5d": 37, "Cr 3d": 33, "O 2p": 7, "the rest": 22}, "shares_of_the_highest_filled_state_percent": {"Cr 3d": 49, "O 2p": 32, "the rest": 18}, "shares_of_the_lowest_empty_state_percent": {"Ba 5d": 43, "Cr 3d": 25, "O 2p": 6, "the rest": 25}}, "structure": {"cell": {"a": 3.884, "b": 3.96, "c": 11.391}, "sites": [["Ba", "2q", 0, 0, 0.3191], ["Y", "1a", 0, 0, 0], ["Cr", "1h", 0.5, 0.5, 0.5], ["Cr", "2t", 0.5, 0.5, 0.1471], ["O", "1d", 0.5, 0, 0.5], ["O", "2r", 0, 0.5, 0.1246], ["O", "2s", 0.5, 0, 0.125], ["O", "2t", 0.5, 0.5, 0.3233]], "relaxed_in": "r²SCAN+U (U = 1 eV on Cr)", "starting_structure": "a calculated one from the Materials Project"}, "ground_state": {"method": "r²SCAN+U", "program": "our DFT code", "energy_above_hull_meV_per_atom": 54, "magnetic_order": "antiferromagnetic"}, "notes_on_the_results": {"notes": ["The highest energy at which Ba 5p holds most of the states is −11.74 eV, and the next band begins 4.50 eV above that.", "The remaining notes are on the crystal's structure and ground state.", "The lowest calculated mixture of competing phases rests on the fitted energy of Cr, with which that metal's compounds are usually off by 0.1 eV for each of its atoms, and seldom by over 0.3. Alloys and other metal-rich compounds of Cr are left out in r²SCAN+U, and one of them might lower the mixture.", "The electrons with a U may settle in several states, and this is the lowest that a search found in this cell."]}, "run_times": {"this_property": ["Our DFT code, r²SCAN+U single point with density of states, 2 runs (26 atoms, 75 k-points, 500-point k-mesh for the density of states, spin-polarised): 95 to 98 s each on 16 vCPUs (AMD EPYC).", "Of these, the runs added for the analysis of the shells (methods run: r²SCAN+U) used 26 vCPU-minutes.", "Of these, the runs added for the analysis of the band edges (methods run: r²SCAN+U) used 25 vCPU-minutes.", "A calculation may also rest on runs that weren't added for it."]}}